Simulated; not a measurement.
{"molecule": "PH2(OMe)", "what": "How methoxyphosphine ionises, takes up an electron and breaks into ions, in the gas", "formula": "CH5OP", "ligands": {"OMe": "methoxo"}, "about": "Each species is calculated as one molecule in vacuum, in its lowest form found. Molecules are chosen to fill series, and some have never been made.", "series": ["The ions of MH2(OMe), in the gas", "The ions of PH2X, in the gas", "The ions of PHₙ(OMe), in the gas", "The ions of PH₃₋ₙ(OMe)ₙ, in the gas", "Ions by the loss of H from MH2(OMe), in the gas", "Ions by the loss of H from PH2X, in the gas", "Ions by the loss of OMe from MH2(OMe), in the gas", "Ions by the loss of X from PH2X, in the gas", "Ions by the loss of OMe from PHₙ(OMe), in the gas"], "method": {"program": "PySCF 2.15.1, with density fitting. Our own code converges most of its orbitals, by direct minimisation, moves the atoms, and does some of its sums in a faster order.", "structures": "Relaxed in ωB97X-D3(BJ) and def2-TZVP (def2-SVP on C and H past 12 atoms), with core potentials beyond Kr, and with diffuse s and p functions for an anion. Differences of its forces gave the harmonic vibrations. Hirshfeld's charges and spins rest on spherical, spin-restricted Hartree–Fock atoms in their ground configurations, with fractional fillings.", "search": "A neutral's shapes, conformers and spins were searched with the learned potential OrbMol-v2, and then with DFT. Each ion was relaxed in its likely spins, first in def2-SVP, from the neutral's structure, from forms that the potential proposed and, with up to 8 atoms, from stretched and bent ones. It's the lowest form that any start reached, even if its bonds changed. Other isomers weren't searched for, and may lie lower.", "energies": "Differences of single points on those structures, with all electrons and scalar relativity (X2C), in x2c-TZVPPall with diffuse s, p and d functions (on H, x2c-TZVPall with a diffuse s). Each electronic state is the lowest found in ωB97X-D3(BJ), and the other methods start from it. Open shells are unrestricted, and so is a singlet where that was found to lower it. The main method is ωB97M-V, whose VV10 term is added after convergence, and B2GP-PLYP is a double hybrid. Each species has the spin that is lowest in ωB97M-V, unless all three other functionals put another lower. PBE0, and r²SCAN more so, tend to spread a hole or an extra electron too widely, which makes such ions too stable. An anion counts only if it holds its electron, in ωB97M-V and at its own structure, since the energy of one that doesn't depends on the basis.", "CCSD(T)": "On BHandHLYP's determinant of the same state, in x2c-QZVPPall with diffuse s to f functions (on H, x2c-TZVPPall with diffuse s and p). The empty orbitals are cut to the natural ones with fillings over about 10⁻⁴, and MP2 adds the rest. The valence is correlated, with the outer core of groups 1 to 12 and the filled d shell of groups 13 and 14. It isn't extrapolated to a complete basis.", "shared_terms": "Every method's value includes the same spin–orbit shift, from two-component X2C with Boettger's screening, in a split-valence basis, with 30% exact and 70% non-collinear Slater exchange, whose spin part is scaled where a transition metal's spin would otherwise change. In tests that scaling itself lowered a state by up to 0.14 eV (2% of an ionisation energy), and which states had it isn't recorded. The shift can also miss much of a degenerate level's lowering, which matters most in small radicals of heavy metals. Adiabatic values and thresholds are for 0 K, with the same unscaled zero-point energies. Vertical ones have none. An affinity is positive where the anion lies below the neutral.", "neutrals_whose_search_was_refined_in_PBE0-D3(BJ)_in_dft": ["PH2(OMe)", "PH2", "OCH3"]}, "checks_against_measurements": ["On 58 measured vertical ionisation energies of main-group molecules (all closed-shell, and mostly halides, hydrides and organics), ωB97M-V is off by a mean of 0.14 eV (1.3%), which passes the limit of 3% that was set beforehand, as do its trends. It had no case like this one, so this counts as unchecked.", "On 34 measured adiabatic ionisation energies of main-group molecules (mostly small hydrides, halides and alkyls, and none of Ga, In, Sn or Zn), ωB97M-V is off by a mean of 0.16 eV (1.6%), which passes the limit of 3% that was set beforehand, as do its trends. It had no case like this one, so this counts as unchecked.", "On 16 measured thresholds of dissociative ionisation (of halomethanes, three hydrides and three carbonyls), ωB97M-V is off by a mean of 0.25 eV (2.1%), which passes the limit of 3% that was set beforehand, as do its trends. It had no case like this one, so this counts as unchecked.", "Vertical affinities and the other thresholds have no check of their own."], "check_of_the_search": "120 of these molecules, of up to 25 atoms, were drawn at random and calculated again from other starts, with twice the search. Of 63 main-group ones, 59 kept their ionisation energies and adiabatic affinity within 0.05 eV (about 0.5% of an ionisation energy), and in 1 a value changed by over 0.2 eV or only one search found the ion. Of 57 with a transition metal, 54 kept their ionisation energies and adiabatic affinity within 0.05 eV (about 0.5% of an ionisation energy), and in none a value changed by over 0.2 eV or only one search found the ion.", "check_in_a_second_code": "Psi4 1.11 repeated ωB97M-V's single points for 56 small molecules drawn at random, from its own first guess and with no search for the electronic state. Of 99 adiabatic ionisation energies and affinities, 88 agree within 0.02 eV (about 0.2% of an ionisation energy, or 1% of an affinity), and 9 differ by over 0.1 eV. In 8 of those Psi4's total energies are the higher, as they would be if it stopped in a higher state. The median difference is 0.3 meV. ", "ionisation": {"vertical_ionisation_energy": {"eV": {"ωB97M-V": 10.03, "PBE0-D3(BJ)": 9.89, "r²SCAN-D4": 9.81, "B2GP-PLYP-D3(BJ)": 9.93, "CCSD(T)": 10.06}, "agreement": "They agree on its sign, and span 0.25 eV (2% of ωB97M-V's).", "of_which_eV": {"spin–orbit": 0.0}}, "adiabatic_ionisation_energy": {"eV": {"ωB97M-V": 8.9, "PBE0-D3(BJ)": 8.75, "r²SCAN-D4": 8.67, "B2GP-PLYP-D3(BJ)": 8.76, "CCSD(T)": 8.91}, "agreement": "They agree on its sign, and span 0.24 eV (3% of ωB97M-V's).", "of_which_eV": {"zero-point": -0.01, "spin–orbit": 0.0}}, "the_ion's_relaxation_from_the_neutral's_structure_in_ωB97M-V_eV": -1.12, "the_orbital_that_is_emptied_in_ωB97M-V": {"percent_on": {"P 3p": 64, "P 3s": 15, "H 1s": 11, "O 2p": 5}, "rms_radius_Å": 1.5, "without_that_electron_it_is_a": "doublet"}}, "attachment": {"notes": ["At the neutral's structure, PH2(OMe)⁻ isn't bound in these calculations, so no vertical affinity is given.", "No form of PH2(OMe)⁻ was found that holds its electron and lies less than 1 eV above PH2(OMe), in ωB97X-D3(BJ) and without zero-point energy."]}, "breaking": {"a_threshold_is": "The least energy that an electron has to bring, for two parts at rest in their lowest forms. An ion can appear later than that, since no barrier or rate of breaking is calculated, and attachment happens only at the molecule's resonances, which aren't calculated either. A negative threshold means that the step gives out energy. To break a bond into neutrals or an ion pair, an electron usually has to excite the molecule first, which can take several eV more than the energy given. Only the breaks that are listed were calculated, and another, such as one within a ligand or the loss of H2 or HX, may need less.", "breaks": [{"parts": [{"species": "PH(OMe)", "name": "hydrido(methoxo)phosphorus", "spins": {"PH(OMe)": "doublet", "PH(OMe)⁺": "singlet", "PH(OMe)⁻": "singlet"}, "in_ωB97M-V_eV": {"adiabatic ionisation energy": 7.77, "adiabatic electron affinity": 0.83}}, {"species": "H", "name": "hydrogen atom", "spins": {"H": "doublet", "H⁺": "singlet", "H⁻": "singlet"}, "in_ωB97M-V_eV": {"adiabatic ionisation energy": 13.45, "adiabatic electron affinity": 0.76}}], "thresholds": [{"bond dissociation energy at 0 K": "PH2(OMe) → PH(OMe) + H", "eV": {"ωB97M-V": 3.31, "PBE0-D3(BJ)": 3.16, "r²SCAN-D4": 3.15, "B2GP-PLYP-D3(BJ)": 3.2, "CCSD(T)": 3.3}, "agreement": "They agree on its sign, and span 0.16 eV (5% of ωB97M-V's).", "of_which_eV": {"zero-point": -0.28, "spin–orbit": 0.0}}, {"dissociative ionisation": "e⁻ + PH2(OMe) → PH(OMe)⁺ + H + 2 e⁻", "eV": {"ωB97M-V": 11.08, "PBE0-D3(BJ)": 11.17, "r²SCAN-D4": 11.19, "B2GP-PLYP-D3(BJ)": 11.03, "CCSD(T)": 11.13}, "agreement": "They agree on its sign, and span 0.16 eV (1% of ωB97M-V's).", "of_which_eV": {"zero-point": -0.25, "spin–orbit": 0.0}, "dissociation_energy_of_PH2(OMe)⁺_into_these_in_ωB97M-V_eV": 2.17}, {"dissociative ionisation": "e⁻ + PH2(OMe) → PH(OMe) + H⁺ + 2 e⁻", "eV": {"ωB97M-V": 16.76, "PBE0-D3(BJ)": 16.8, "r²SCAN-D4": 16.75, "B2GP-PLYP-D3(BJ)": 16.78, "CCSD(T)": 16.9}, "agreement": "They agree on its sign, and span 0.15 eV (1% of ωB97M-V's).", "of_which_eV": {"zero-point": -0.28, "spin–orbit": 0.0}, "dissociation_energy_of_PH2(OMe)⁺_into_these_in_ωB97M-V_eV": 7.86}, {"dissociative attachment": "e⁻ + PH2(OMe) → PH(OMe)⁻ + H", "eV": {"ωB97M-V": 2.48, "PBE0-D3(BJ)": 2.42, "r²SCAN-D4": 2.43, "B2GP-PLYP-D3(BJ)": 2.48, "CCSD(T)": 2.46}, "agreement": "They agree on its sign, and span 0.06 eV (2% of ωB97M-V's).", "of_which_eV": {"zero-point": -0.32, "spin–orbit": 0.0}}, {"dissociative attachment": "e⁻ + PH2(OMe) → PH(OMe) + H⁻", "eV": {"ωB97M-V": 2.55, "PBE0-D3(BJ)": 2.58, "r²SCAN-D4": 2.47, "B2GP-PLYP-D3(BJ)": 2.69, "CCSD(T)": 2.58}, "agreement": "They agree on its sign, and span 0.22 eV (9% of ωB97M-V's).", "of_which_eV": {"zero-point": -0.28, "spin–orbit": 0.0}}, {"ion pair": "e⁻ + PH2(OMe) → PH(OMe)⁺ + H⁻ + e⁻", "eV": {"ωB97M-V": 10.31, "PBE0-D3(BJ)": 10.58, "r²SCAN-D4": 10.52, "B2GP-PLYP-D3(BJ)": 10.52, "CCSD(T)": 10.41}, "agreement": "They agree on its sign, and span 0.27 eV (3% of ωB97M-V's).", "of_which_eV": {"zero-point": -0.25, "spin–orbit": 0.0}}]}, {"parts": [{"species": "PH2", "name": "phosphorus dihydride", "spins": {"PH2": "doublet", "PH2⁺": "singlet", "PH2⁻": "singlet"}, "in_ωB97M-V_eV": {"adiabatic ionisation energy": 9.68, "adiabatic electron affinity": 1.23}}, {"species": "OCH3", "name": "methoxy radical", "spins": {"OCH3": "doublet", "OCH3⁺": "singlet", "OCH3⁻": "singlet"}, "in_ωB97M-V_eV": {"adiabatic ionisation energy, to OCH3⁺ (rearranged)": 7.17, "adiabatic electron affinity": 1.46}, "notes": ["OCH3⁺ has 1 stretched or broken C–H bond (1.89 Å) and 1 new O–H contact at a bonding distance (0.98 Å).", "In the search's def2-SVP, the lowest form with the neutral's bonds is a triplet 3.5 eV higher, which may not be a minimum."]}], "thresholds": [{"bond dissociation energy at 0 K": "PH2(OMe) → PH2 + OCH3", "eV": {"ωB97M-V": 3.37, "PBE0-D3(BJ)": 3.16, "r²SCAN-D4": 3.05, "B2GP-PLYP-D3(BJ)": 3.33, "CCSD(T)": 3.38}, "agreement": "They agree on its sign, and span 0.33 eV (10% of ωB97M-V's).", "of_which_eV": {"zero-point": -0.28, "spin–orbit": 0.0}}, {"dissociative ionisation": "e⁻ + PH2(OMe) → PH2⁺ + OCH3 + 2 e⁻", "eV": {"ωB97M-V": 13.05, "PBE0-D3(BJ)": 13.16, "r²SCAN-D4": 13.21, "B2GP-PLYP-D3(BJ)": 13.12, "CCSD(T)": 13.17}, "agreement": "They agree on its sign, and span 0.16 eV (1% of ωB97M-V's).", "of_which_eV": {"zero-point": -0.28, "spin–orbit": 0.0}, "dissociation_energy_of_PH2(OMe)⁺_into_these_in_ωB97M-V_eV": 4.15}, {"dissociative ionisation": "e⁻ + PH2(OMe) → PH2 + OCH3⁺ (rearranged) + 2 e⁻", "eV": {"ωB97M-V": 10.55, "PBE0-D3(BJ)": 10.53, "r²SCAN-D4": 10.49, "B2GP-PLYP-D3(BJ)": 10.5, "CCSD(T)": 10.52}, "agreement": "They agree on its sign, and span 0.06 eV (1% of ωB97M-V's).", "of_which_eV": {"zero-point": -0.17, "spin–orbit": 0.0}, "dissociation_energy_of_PH2(OMe)⁺_into_these_in_ωB97M-V_eV": 1.65}, {"dissociative attachment": "e⁻ + PH2(OMe) → PH2⁻ + OCH3", "eV": {"ωB97M-V": 2.15, "PBE0-D3(BJ)": 2.02, "r²SCAN-D4": 1.93, "B2GP-PLYP-D3(BJ)": 2.22, "CCSD(T)": 2.16}, "agreement": "They agree on its sign, and span 0.29 eV (13% of ωB97M-V's).", "of_which_eV": {"zero-point": -0.29, "spin–orbit": 0.0}}, {"dissociative attachment": "e⁻ + PH2(OMe) → PH2 + OCH3⁻", "eV": {"ωB97M-V": 1.91, "PBE0-D3(BJ)": 1.79, "r²SCAN-D4": 1.66, "B2GP-PLYP-D3(BJ)": 1.83, "CCSD(T)": 1.84}, "agreement": "They agree on its sign, and span 0.25 eV (13% of ωB97M-V's).", "of_which_eV": {"zero-point": -0.31, "spin–orbit": 0.0}}, {"ion pair": "e⁻ + PH2(OMe) → PH2⁻ + OCH3⁺ (rearranged) + e⁻", "eV": {"ωB97M-V": 9.32, "PBE0-D3(BJ)": 9.39, "r²SCAN-D4": 9.37, "B2GP-PLYP-D3(BJ)": 9.39, "CCSD(T)": 9.3}, "agreement": "They agree on its sign, and span 0.09 eV (1% of ωB97M-V's).", "of_which_eV": {"zero-point": -0.18, "spin–orbit": 0.0}}]}], "notes": ["In ωB97M-V the lowest dissociative ionisation here is e⁻ + PH2(OMe) → PH2 + OCH3⁺ (rearranged) + 2 e⁻, at 10.55 eV. It's the lowest in the other methods too.", "Of the thresholds given, the lowest whose ion keeps its own bonds is e⁻ + PH2(OMe) → PH(OMe)⁺ + H + 2 e⁻, at 11.08 eV.", "In ωB97M-V the lowest dissociative attachment here is e⁻ + PH2(OMe) → PH2 + OCH3⁻, at 1.91 eV. It's the lowest in the other methods too."]}, "structures": [{"species": "PH2(OMe)", "spin": "singlet", "in_ωB97X-D3(BJ)": {"parts": [{"part": "P", "count": 1, "Hirshfeld_charge_e": 0.14}, {"part": "H", "count": 2, "distances_Å": {"P–H": 1.428}, "Hirshfeld_charge_e": -0.02}, {"part": "OMe", "count": 1, "distances_Å": {"P–O": 1.636}, "Hirshfeld_charge_e": -0.11}], "angles_degrees": {"H–P–H": [92], "H–P–O": [100]}, "zero_point_energy_eV": 1.652, "harmonic_wavenumbers_cm⁻¹": "175 266 331 777 940 994 1124 1154 1186 1211 1484 1499 1504 2360 2361 3030 3096 3149", "atoms_Å": "P 0.000 0.000 0.000; H -0.259 -0.839 1.126; H 0.070 1.159 0.831; C 2.465 -0.274 0.897; O 1.594 -0.295 -0.223; H 2.455 0.712 1.375; H 3.471 -0.496 0.538; H 2.165 -1.029 1.633"}}, {"species": "PH2(OMe)⁺", "spin": "doublet", "⟨S²⟩_in_ωB97M-V": 0.75, "starts_relaxed": {"by the learned potential": 22, "by DFT": 7}, "in_ωB97X-D3(BJ)": {"parts": [{"part": "P", "count": 1, "Hirshfeld_charge_e": 0.59, "Hirshfeld_spin": 0.66}, {"part": "H", "count": 2, "distances_Å": {"P–H": 1.404}, "Hirshfeld_charge_e": 0.1, "Hirshfeld_spin": 0.05}, {"part": "OMe", "count": 1, "distances_Å": {"P–O": 1.548}, "Hirshfeld_charge_e": 0.21, "Hirshfeld_spin": 0.23}], "angles_degrees": {"H–P–H": [111], "H–P–O": [106, 111]}, "zero_point_energy_eV": 1.645, "harmonic_wavenumbers_cm⁻¹": "87 220 246 764 822 866 1060 1125 1169 1201 1476 1483 1500 2458 2533 3095 3203 3226", "atoms_Å": "P 0.000 0.000 0.000; H -1.096 -0.877 0.006; H -0.390 1.283 0.440; C 2.219 0.051 1.529; O 1.048 -0.628 0.950; H 1.994 1.107 1.681; H 3.051 -0.094 0.842; H 2.396 -0.456 2.473"}}], "run_times": ["ωB97X-D3(BJ) relaxations of a neutral species, with its vibrations, and its single points in four functionals and with spin–orbit coupling, and its ions at that structure, its Hartree–Fock orbitals and its dipole in small fields, in PySCF, 5 runs (1 to 8 atoms): 6 to 256 s each on 4 vCPUs (AMD EPYC).", "CCSD(T) in a quadruple-zeta basis, in PySCF, 14 runs (1 to 8 atoms): 4 to 173 s each on 4 vCPUs (AMD EPYC, Intel Xeon).", "search over the ions' shapes, conformers and spins, with the learned potential OrbMol-v2, 4 runs (3 to 8 atoms): 16 to 34 s each on 4 vCPUs (AMD EPYC, Intel Xeon).", "ωB97X-D3(BJ) relaxations of a cation, with its vibrations, and its single points in four functionals and with spin–orbit coupling, in PySCF, 5 runs (1 to 8 atoms): 4 to 233 s each on 4 vCPUs (AMD EPYC).", "ωB97X-D3(BJ) relaxations of an anion, in PySCF (8 atoms): 139 s on 4 vCPUs (AMD EPYC).", "search over shapes, conformers and spins, with the learned potential OrbMol-v2 (7 atoms): 22 s on 4 vCPUs (AMD EPYC).", "ωB97X-D3(BJ) relaxations of an anion, with its vibrations, and its single points in four functionals and with spin–orbit coupling, in PySCF, 4 runs (1 to 7 atoms): 4 to 231 s each on 4 vCPUs (AMD EPYC, Intel Xeon)."]}